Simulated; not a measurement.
{"material": "amorphous SiO₂/largely crystalline HfO₂ with an oxide layer of 75% Ce and 25% Ga", "family": "dipole layers between amorphous silica and largely crystalline hafnia", "design": {"dopant": "Ce", "codopant": "Ga", "share": 25}, "added_cations_1e14_per_cm2": {"Ce": 5.44, "Ga": 1.81}, "method": "Learned potentials made this structure. NEP89 quenched the two films, and PET-MAD relaxed them, and then, with every mass set to 25 u, melted the middle of the stack at 5000 K, held it at 3200 K for 4.5 ps, cooled it to 1400 K in 9 ps and then to 100 K, and relaxed it. r²SCAN at 500 eV (PAW, Γ point, dipole correction) then relaxed it for up to 12 steps, towards 0.12 eV/Å. Atoms tagged 0 stayed where the potentials put them, and those tagged 2 moved as one body. The undoped stacks' and crystalline oxides' values were calculated beforehand in the DFT code, with the same PAW files. A threshold shift is the vacuum step of a blank, which is the same stack with a layer of HfO₂, less this stack's.", "check_against_measurements": "This method missed its check: for six elements, differences between mean shifts were 0.32 V off, where 0.25 was allowed and predicting no change gives 0.44. That supports a large change's direction, and not its size. The other quantities are unchecked. No measured shift was compared for Ce. No measured shift was compared for Ga.", "limits": "There is no silicon channel, gate metal or fixed charge, and the layer was put at the interface by hand. The potentials have no explicit long-range electrostatics. PET-MAD's energies favour large dipoles more than r²SCAN's do, so it probably exaggerates differences between layers. The slab's free faces can set its gap. The melt's height is fixed by an assumed volume for each oxide, which the added thickness mostly repeats.", "note": "This is one small glass. Its step scatters from glass to glass by 0.6 to 1.2 V, depending on the layer, so only the mean of many is a prediction. A state's shares are as the DFT code divides it among the atoms, and another division would give other shares.", "zero_of_the_shifts": "The blank only adds HfO₂ to HfO₂, which should shift nothing, yet its vacuum step lies 0.26 ± 0.05 V from that of the stack with no layer, for an unknown cause. So the zero of these shifts is unsure by about that much, and those from the blank were mostly more negative than the measured ones.", "threshold_shift_of_all_cells_V": {"mean": -0.463, "standard_error": 0.065, "cells": 123, "mean_from_the_stack_with_no_layer": -0.201}, "r2SCAN": {"vacuum_step_hafnia_less_silica_eV": -1.197, "slab_gap_eV": 1.099, "highest_filled_state_shares": {"O": 0.94, "Si": 0.0, "Hf": 0.06, "Ga": 0.0, "Ce": 0.0}, "lowest_empty_state_shares": {"O": 0.04, "Si": 0.0, "Hf": 0.0, "Ga": 0.0, "Ce": 0.96}, "threshold_shift_V": 0.17, "largest_force_left_eV_per_angstrom": 0.113, "dopants": {"Ce": {"effective_coordination_number": 4.92, "oxygen_bond_angstrom": 2.226, "share_of_its_oxygens_on_Si": 0.35, "share_of_its_oxygens_on_Hf": 0.58}, "Ga": {"effective_coordination_number": 5.23, "oxygen_bond_angstrom": 1.968, "share_of_its_oxygens_on_Si": 0.09, "share_of_its_oxygens_on_Hf": 0.82}}, "Si_O_Si_bridges": 42, "oxygens_on_one_Si": 12, "O_O_bonds": 0}, "structure_from_the_learned_potentials": {"cell_angstrom": [10.5, 10.5, 29.0], "elements": "O Si O Si O O O O O O Si O Si O O O O Si O Si O O O Si O O Si O O O O Si Si Si O O Si O Si O O O O O O O Si Si Si O Si O Si Si O Si O O O O Si O Si Si O O O O O O Si O O Hf O O O O O O O Hf O O Hf O O Hf Hf Hf Hf O O O O O Hf O O O O O Hf O Hf Hf Hf O Hf O Hf Hf O O O Hf O Hf Hf O O O O Hf O O O O O O Hf O O Hf O O Hf O O Hf Hf O O O Ga Ga O O O Ce O Ce Ce O O O Ce Ce O Ce O O O O O O O", "tags": "10001100010110110101101110011001111100011100111000100111100001000000010011211212221112221112221121211221212112211211211221221222211222112112221111111111111111111111111", "positions_angstrom": [[1.253, 2.869, 10.355], [8.499, 0.38, 6.348], [6.005, 5.307, 7.94], [9.253, 5.872, 6.883], [7.011, 10.186, 13.186], [6.826, 3.404, 9.884], [2.183, 1.842, 8.129], [8.112, 10.235, 7.791], [0.698, 2.908, 6.208], [6.742, 8.726, 8.932], [9.8, 2.844, 7.056], [8.012, 5.251, 12.381], [0.96, 1.702, 9.258], [5.594, 0.103, 7.322], [3.026, 4.2, 11.909], [9.644, 9.849, 12.028], [1.512, 9.627, 7.797], [6.905, 6.386, 11.873], [10.091, 1.973, 8.392], [8.116, 7.836, 9.242], [4.359, 4.268, 9.616], [7.318, 10.379, 5.336], [6.496, 0.82, 9.773], [3.981, 5.151, 10.914], [7.859, 1.852, 11.848], [7.854, 5.862, 6.051], [1.434, 7.113, 6.034], [0.831, 8.174, 10.918], [2.992, 8.606, 9.703], [1.994, 0.681, 5.768], [9.397, 4.352, 7.422], [2.382, 8.318, 13.932], [10.379, 9.489, 10.638], [1.412, 3.646, 11.77], [9.806, 6.712, 13.646], [5.388, 5.701, 11.563], [5.011, 2.874, 6.133], [5.503, 6.865, 5.833], [4.252, 7.87, 5.841], [7.594, 6.88, 10.464], [2.234, 6.991, 14.87], [0.693, 0.3, 10.069], [9.069, 6.907, 8.146], [4.816, 9.271, 5.125], [9.241, 8.911, 9.678], [2.867, 6.258, 10.526], [7.65, 1.174, 13.323], [2.5, 8.381, 8.189], [2.096, 2.129, 6.524], [8.59, 2.023, 6.326], [2.387, 7.75, 10.943], [5.71, 4.23, 5.552], [5.738, 3.947, 8.816], [9.548, 5.232, 12.952], [9.759, 4.248, 14.242], [6.605, 2.068, 10.822], [0.252, 4.802, 11.894], [1.685, 7.072, 7.653], [0.053, 6.23, 5.915], [9.991, 10.393, 6.042], [1.025, 9.971, 6.267], [2.943, 7.985, 12.429], [6.66, 10.376, 8.504], [6.28, 5.552, 6.339], [3.852, 8.416, 7.308], [5.303, 1.534, 5.251], [3.381, 3.003, 6.099], [5.571, 2.79, 7.678], [1.128, 8.597, 5.439], [1.346, 2.635, 13.022], [5.718, 0.02, 5.698], [2.946, 6.941, 5.348], [8.271, 7.521, 19.251], [5.855, 8.958, 14.411], [6.498, 9.046, 22.055], [1.28, 0.286, 19.846], [3.087, 1.907, 15.01], [6.495, 3.8, 22.057], [5.204, 4.559, 14.414], [8.248, 3.473, 23.868], [8.247, 8.725, 23.868], [4.745, 4.914, 22.35], [4.174, 5.39, 17.169], [6.637, 4.897, 18.215], [9.834, 0.969, 19.622], [9.996, 9.048, 22.052], [1.254, 1.031, 23.815], [8.246, 10.162, 22.342], [6.457, 6.418, 19.699], [3.188, 1.242, 19.7], [4.75, 3.907, 18.532], [9.999, 1.073, 21.861], [4.748, 1.031, 23.814], [2.994, 3.801, 22.057], [9.554, 10.172, 18.04], [7.876, 2.18, 19.065], [4.748, 10.161, 22.343], [4.7, 10.311, 20.19], [1.244, 3.471, 23.875], [0.785, 3.577, 16.353], [8.247, 5.072, 20.233], [6.497, 6.324, 21.865], [2.996, 7.577, 23.447], [4.996, 2.292, 19.784], [2.996, 2.324, 23.442], [3.349, 0.232, 15.971], [9.997, 2.327, 23.443], [6.595, 10.122, 18.176], [0.848, 9.19, 17.682], [1.242, 8.724, 23.869], [1.246, 4.912, 22.35], [9.98, 6.463, 19.797], [6.21, 7.572, 17.72], [2.999, 1.078, 21.855], [5.09, 7.338, 15.341], [1.157, 4.151, 18.39], [4.742, 3.471, 23.871], [8.114, 8.464, 17.415], [4.818, 8.959, 18.452], [10.0, 3.796, 22.056], [8.239, 1.034, 23.812], [1.043, 5.105, 20.153], [1.253, 6.284, 23.819], [1.245, 10.164, 22.342], [8.231, 10.419, 20.333], [3.001, 6.327, 21.863], [2.995, 9.052, 22.06], [9.996, 6.323, 21.865], [8.248, 6.283, 23.82], [10.128, 8.176, 16.482], [6.526, 0.907, 19.791], [6.495, 1.074, 21.856], [4.748, 8.721, 23.868], [6.497, 7.575, 23.447], [6.617, 2.077, 14.225], [8.239, 3.267, 16.665], [9.997, 7.58, 23.444], [4.956, 5.028, 20.17], [6.736, 7.517, 13.023], [6.494, 2.326, 23.44], [8.248, 4.913, 22.348], [4.747, 6.281, 23.824], [4.988, 7.753, 19.922], [3.624, 0.299, 17.999], [3.052, 6.723, 16.52], [8.334, 3.94, 18.511], [1.508, 5.906, 17.245], [8.987, 1.011, 14.299], [0.572, 7.986, 19.218], [9.335, 8.956, 13.879], [1.33, 0.239, 16.332], [0.522, 2.161, 14.944], [7.113, 1.564, 16.414], [8.195, 6.561, 16.307], [5.38, 10.495, 15.717], [9.742, 5.192, 18.132], [4.508, 2.914, 13.623], [6.183, 5.712, 16.05], [10.38, 2.717, 18.931], [10.24, 5.813, 15.902], [5.266, 2.206, 11.714], [5.516, 2.686, 17.043], [3.572, 9.339, 14.433], [7.6, 9.095, 15.523], [0.974, 9.11, 13.93], [3.051, 8.437, 17.327], [2.815, 3.04, 18.722]]}, "structure_after_r2SCAN": {"cell_angstrom": [10.5, 10.5, 29.0], "elements": "O Si O Si O O O O O O Si O Si O O O O Si O Si O O O Si O O Si O O O O Si Si Si O O Si O Si O O O O O O O Si Si Si O Si O Si Si O Si O O O O Si O Si Si O O O O O O Si O O Hf O O O O O O O Hf O O Hf O O Hf Hf Hf Hf O O O O O Hf O O O O O Hf O Hf Hf Hf O Hf O Hf Hf O O O Hf O Hf Hf O O O O Hf O O O O O O Hf O O Hf O O Hf O O Hf Hf O O O Ga Ga O O O Ce O Ce Ce O O O Ce Ce O Ce O O O O O O O", "tags": "10001100010110110101101110011001111100011100111000100111100001000000010011211212221112221112221121211221212112211211211221221222211222112112221111111111111111111111111", "positions_angstrom": [[1.312, 2.83, 10.357], [8.499, 0.38, 6.348], [6.005, 5.307, 7.94], [9.253, 5.872, 6.883], [7.179, 10.187, 13.061], [6.902, 3.436, 9.826], [2.183, 1.842, 8.129], [8.112, 10.235, 7.791], [0.698, 2.908, 6.208], [6.758, 8.735, 8.961], [9.8, 2.844, 7.056], [8.124, 5.242, 12.373], [0.97, 1.694, 9.247], [5.594, 0.103, 7.322], [3.08, 4.118, 11.965], [9.738, 9.87, 11.989], [1.512, 9.627, 7.797], [6.962, 6.321, 11.86], [10.091, 1.973, 8.392], [8.128, 7.83, 9.241], [4.374, 4.22, 9.646], [7.318, 10.379, 5.336], [6.503, 0.838, 9.753], [4.009, 5.086, 10.958], [8.072, 1.825, 11.672], [7.854, 5.862, 6.051], [1.434, 7.113, 6.034], [0.895, 8.156, 10.913], [3.041, 8.567, 9.686], [1.994, 0.681, 5.768], [9.397, 4.352, 7.422], [2.578, 8.377, 13.859], [10.444, 9.466, 10.597], [1.468, 3.568, 11.787], [10.027, 6.761, 13.472], [5.445, 5.622, 11.576], [5.011, 2.874, 6.133], [5.503, 6.865, 5.833], [4.252, 7.87, 5.841], [7.604, 6.86, 10.457], [2.453, 7.052, 14.808], [0.74, 0.274, 10.028], [9.069, 6.907, 8.146], [4.816, 9.271, 5.125], [9.273, 8.882, 9.686], [2.905, 6.204, 10.571], [7.897, 1.14, 13.142], [2.5, 8.381, 8.189], [2.096, 2.129, 6.524], [8.59, 2.023, 6.326], [2.45, 7.718, 10.924], [5.71, 4.23, 5.552], [5.738, 3.947, 8.816], [9.678, 5.254, 12.906], [9.896, 4.36, 14.257], [6.742, 2.095, 10.755], [0.345, 4.767, 11.851], [1.685, 7.072, 7.653], [0.053, 6.23, 5.915], [9.991, 10.393, 6.042], [1.025, 9.971, 6.267], [3.093, 8.011, 12.362], [6.66, 10.376, 8.504], [6.28, 5.552, 6.339], [3.852, 8.416, 7.308], [5.303, 1.534, 5.251], [3.381, 3.003, 6.099], [5.571, 2.79, 7.678], [1.128, 8.597, 5.439], [1.242, 2.557, 13.015], [5.718, 0.02, 5.698], [2.946, 6.941, 5.348], [8.68, 7.466, 19.089], [6.031, 8.986, 14.303], [6.914, 8.926, 21.834], [1.658, 0.236, 19.441], [3.359, 2.023, 14.867], [6.912, 3.679, 21.836], [5.629, 4.736, 14.284], [8.664, 3.353, 23.647], [8.664, 8.604, 23.647], [5.162, 4.793, 22.129], [4.604, 5.362, 17.016], [7.151, 4.765, 17.93], [10.19, 0.968, 19.406], [10.413, 8.927, 21.831], [1.67, 0.911, 23.594], [8.662, 10.042, 22.121], [6.889, 6.302, 19.482], [3.615, 1.207, 19.479], [5.215, 3.828, 18.255], [10.416, 0.952, 21.64], [5.164, 0.911, 23.594], [3.41, 3.68, 21.836], [9.888, 10.18, 17.855], [8.251, 2.089, 18.858], [5.164, 10.041, 22.122], [5.098, 10.221, 19.967], [1.661, 3.351, 23.654], [1.265, 3.754, 16.132], [8.688, 4.967, 20.001], [6.913, 6.203, 21.644], [3.412, 7.457, 23.226], [5.436, 2.196, 19.488], [3.412, 2.204, 23.221], [3.605, 0.349, 15.811], [10.413, 2.206, 23.222], [6.967, 10.042, 17.951], [1.281, 9.232, 17.654], [1.659, 8.604, 23.648], [1.663, 4.792, 22.129], [10.39, 6.391, 19.604], [6.638, 7.483, 17.585], [3.416, 0.957, 21.634], [5.229, 7.468, 15.416], [1.618, 4.154, 18.181], [5.159, 3.351, 23.65], [8.528, 8.462, 17.307], [5.194, 8.855, 18.29], [10.416, 3.676, 21.835], [8.656, 0.914, 23.591], [1.458, 5.045, 19.945], [1.669, 6.164, 23.598], [1.662, 10.043, 22.121], [8.647, 10.335, 20.112], [3.418, 6.207, 21.642], [3.412, 8.931, 21.839], [10.413, 6.203, 21.644], [8.665, 6.163, 23.6], [10.513, 8.223, 16.391], [6.93, 0.797, 19.598], [6.911, 0.954, 21.635], [5.164, 8.601, 23.647], [6.914, 7.455, 23.226], [6.993, 2.145, 14.062], [9.033, 2.794, 16.46], [10.413, 7.459, 23.223], [5.421, 4.911, 19.916], [6.802, 7.448, 13.027], [6.911, 2.206, 23.219], [8.665, 4.793, 22.127], [5.163, 6.16, 23.604], [5.41, 7.651, 19.743], [4.061, 0.304, 17.785], [3.524, 6.775, 16.363], [8.888, 3.796, 18.276], [1.982, 5.97, 17.174], [9.196, 0.926, 14.165], [0.929, 7.976, 19.113], [9.551, 8.938, 13.821], [1.639, 0.301, 16.248], [0.515, 2.248, 15.004], [7.47, 1.407, 16.212], [8.631, 6.601, 16.11], [5.639, 10.625, 15.454], [10.173, 5.185, 17.876], [4.902, 2.979, 13.694], [6.612, 5.816, 15.877], [10.724, 2.763, 18.714], [10.761, 5.967, 15.757], [5.474, 2.261, 11.734], [5.934, 2.725, 16.654], [3.781, 9.394, 14.329], [7.815, 9.075, 15.418], [1.177, 9.163, 13.868], [3.359, 8.438, 17.284], [3.242, 2.999, 18.508]]}, "run_times": ["melt and quench of 2 cells with the learned potential PET-MAD, 64 runs (167 atoms): 2,063 to 5,001 s each on 4 vCPUs (AMD EPYC, Intel Xeon).", "r²SCAN relaxation, 128 runs (167 atoms): 434 to 13,799 s each on 16 vCPUs (AMD EPYC, Intel Xeon).", "HSE06 single point, 4 runs (167 atoms): 563 to 1,136 s each on 16 vCPUs (AMD EPYC, Intel Xeon)."]}